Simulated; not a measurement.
{"material": "amorphous SiO₂/largely crystalline HfO₂ with an oxide layer of 75% Zr and 25% Ti", "family": "dipole layers between amorphous silica and largely crystalline hafnia", "design": {"dopant": "Zr", "codopant": "Ti", "share": 25}, "added_cations_1e14_per_cm2": {"Ti": 1.81, "Zr": 5.44}, "method": "Learned potentials made this structure. NEP89 quenched the two films, and PET-MAD relaxed them, and then, with every mass set to 25 u, melted the middle of the stack at 5000 K, held it at 3200 K for 4.5 ps, cooled it to 1400 K in 9 ps and then to 100 K, and relaxed it. r²SCAN at 500 eV (PAW, Γ point, dipole correction) then relaxed it for up to 12 steps, towards 0.12 eV/Å. Atoms tagged 0 stayed where the potentials put them, and those tagged 2 moved as one body. The undoped stacks' and crystalline oxides' values were calculated beforehand in the DFT code, with the same PAW files. A threshold shift is the vacuum step of a blank, which is the same stack with a layer of HfO₂, less this stack's.", "check_against_measurements": "This method missed its check: for six elements, differences between mean shifts were 0.32 V off, where 0.25 was allowed and predicting no change gives 0.44. That supports a large change's direction, and not its size. The other quantities are unchecked. Measured with Ti alone, in other stacks: about +0.25 V for 1 nm of its oxide (Maeng et al., Applied Physics Letters 96, 082905, 2010). No measured shift was compared for Zr.", "limits": "There is no silicon channel, gate metal or fixed charge, and the layer was put at the interface by hand. The potentials have no explicit long-range electrostatics. PET-MAD's energies favour large dipoles more than r²SCAN's do, so it probably exaggerates differences between layers. The slab's free faces can set its gap. The melt's height is fixed by an assumed volume for each oxide, which the added thickness mostly repeats.", "note": "This is one small glass. Its step scatters from glass to glass by 0.6 to 1.2 V, depending on the layer, so only the mean of many is a prediction. A state's shares are as the DFT code divides it among the atoms, and another division would give other shares.", "zero_of_the_shifts": "The blank only adds HfO₂ to HfO₂, which should shift nothing, yet its vacuum step lies 0.26 ± 0.05 V from that of the stack with no layer, for an unknown cause. So the zero of these shifts is unsure by about that much, and those from the blank were mostly more negative than the measured ones. This layer's mean shift is negative from the blank and positive from the stack with no layer, so the calculation doesn't show which way it moves a threshold.", "threshold_shift_of_all_cells_V": {"mean": -0.047, "standard_error": 0.061, "cells": 127, "mean_from_the_stack_with_no_layer": 0.218}, "r2SCAN": {"vacuum_step_hafnia_less_silica_eV": -1.389, "slab_gap_eV": 3.326, "highest_filled_state_shares": {"Si": 0.0, "O": 0.96, "Hf": 0.04, "Ti": 0.0, "Zr": 0.0}, "lowest_empty_state_shares": {"Si": 0.01, "O": 0.2, "Hf": 0.02, "Ti": 0.73, "Zr": 0.03}, "threshold_shift_V": -0.09, "largest_force_left_eV_per_angstrom": 0.745, "dopants": {"Ti": {"effective_coordination_number": 4.34, "oxygen_bond_angstrom": 1.855, "share_of_its_oxygens_on_Si": 0.44, "share_of_its_oxygens_on_Hf": 0.56}, "Zr": {"effective_coordination_number": 4.69, "oxygen_bond_angstrom": 2.059, "share_of_its_oxygens_on_Si": 0.25, "share_of_its_oxygens_on_Hf": 0.58}}, "Si_O_Si_bridges": 43, "oxygens_on_one_Si": 10, "O_O_bonds": 0}, "structure_from_the_learned_potentials": {"cell_angstrom": [10.5, 10.5, 29.0], "elements": "Si O Si O O O O O O Si O O Si O O O Si O O O Si O O O Si O O O O O Si O Si Si Si Si Si Si O O O O O Si Si O O O Si O O Si O Si Si O O Si O Si O O O O Si O O O O O Si O O Hf O O O O O O O O Hf Hf O Hf O O Hf O O O O O O O O O Hf Hf Hf Hf Hf Hf Hf O Hf O O O O O Hf Hf Hf Hf O O O Hf O O O Hf O O O Hf O O O O O Hf Hf O O O O Hf O Hf O O O O O Ti O O Zr O O O Zr O O O O O Zr Ti O O O Zr Zr Zr", "tags": "001010011000010001111111000001010000111000110110110101100110010001101110211221221112112121212112221212111221111211212211222211222212122112121221111111111111111111111111", "positions_angstrom": [[4.132, 8.754, 5.826], [2.688, 8.373, 5.124], [1.929, 8.691, 15.096], [7.721, 10.191, 6.187], [8.438, 8.768, 11.807], [3.812, 10.216, 6.434], [1.936, 1.716, 5.944], [4.208, 2.952, 10.092], [1.935, 6.943, 12.014], [5.612, 3.394, 6.538], [0.353, 2.418, 8.034], [10.269, 0.332, 6.54], [8.254, 7.881, 8.362], [9.318, 2.695, 10.224], [8.756, 3.938, 7.796], [3.432, 5.638, 8.244], [9.342, 2.672, 8.628], [1.819, 2.222, 10.445], [0.888, 4.461, 11.629], [6.753, 2.392, 10.413], [3.373, 7.565, 11.566], [5.979, 4.894, 10.41], [8.21, 0.877, 12.026], [1.266, 6.202, 9.66], [0.407, 1.832, 6.496], [3.043, 1.366, 8.214], [9.001, 9.326, 8.344], [4.945, 4.82, 6.115], [0.233, 7.231, 5.446], [9.816, 6.532, 11.521], [9.237, 6.753, 5.884], [3.347, 7.772, 9.934], [8.638, 3.799, 6.17], [2.546, 6.866, 8.869], [3.883, 5.871, 6.689], [1.753, 7.31, 5.972], [0.844, 6.015, 11.22], [7.503, 9.967, 12.399], [3.808, 0.448, 10.64], [9.83, 2.774, 5.669], [2.514, 5.866, 5.794], [5.71, 3.415, 8.142], [8.232, 3.472, 12.396], [1.544, 2.988, 11.858], [7.04, 8.724, 5.968], [6.012, 9.944, 11.78], [9.811, 0.568, 15.161], [8.46, 1.379, 8.15], [5.693, 3.43, 9.752], [0.522, 1.987, 12.66], [4.424, 7.41, 6.714], [8.372, 7.229, 11.335], [5.634, 8.903, 5.164], [5.79, 5.502, 11.906], [8.129, 2.336, 11.285], [9.16, 6.843, 7.507], [8.917, 5.226, 5.456], [3.211, 1.711, 9.807], [7.934, 7.237, 9.787], [3.354, 1.25, 6.645], [6.888, 8.104, 7.49], [5.093, 5.025, 19.866], [7.098, 3.296, 5.873], [4.581, 2.198, 6.134], [8.854, 0.055, 7.3], [4.382, 0.898, 13.288], [3.675, 8.961, 12.301], [1.863, 7.658, 7.591], [7.148, 6.518, 12.242], [4.544, 6.516, 11.93], [4.445, 10.387, 12.035], [8.114, 7.74, 5.221], [9.114, 1.557, 23.822], [6.032, 2.386, 17.101], [7.891, 5.049, 20.237], [6.306, 1.555, 23.872], [9.115, 5.059, 23.819], [7.933, 8.555, 20.217], [1.376, 3.306, 22.06], [3.871, 8.556, 23.823], [1.542, 9.796, 13.998], [10.49, 8.541, 20.088], [1.375, 8.952, 18.561], [10.41, 10.304, 23.448], [5.108, 2.107, 18.928], [3.733, 3.292, 19.687], [3.866, 1.562, 23.818], [3.189, 9.919, 17.966], [7.743, 1.557, 22.349], [0.448, 0.151, 18.763], [3.907, 6.805, 21.863], [9.043, 7.943, 15.632], [9.121, 8.558, 23.822], [3.492, 8.759, 15.477], [2.72, 8.59, 20.128], [3.863, 5.06, 23.823], [6.304, 5.055, 23.873], [3.9, 3.313, 21.863], [6.712, 8.493, 18.505], [5.16, 6.806, 23.448], [6.622, 5.226, 18.594], [2.494, 5.057, 22.347], [9.053, 3.386, 19.636], [9.357, 6.889, 19.77], [4.03, 6.84, 19.71], [6.626, 3.306, 22.059], [10.412, 6.806, 23.444], [7.604, 3.462, 18.168], [7.956, 6.761, 18.276], [8.392, 1.534, 20.143], [8.463, 9.631, 17.965], [9.152, 3.305, 21.865], [1.347, 5.14, 18.51], [8.348, 10.008, 15.944], [7.742, 5.057, 22.348], [4.16, 10.358, 19.685], [9.154, 10.305, 21.864], [1.056, 5.057, 23.87], [10.469, 3.168, 18.22], [9.298, 10.229, 19.732], [1.055, 1.555, 23.876], [6.312, 8.558, 23.874], [6.629, 10.305, 22.056], [5.155, 3.307, 23.446], [5.414, 4.421, 17.154], [2.894, 3.178, 12.718], [6.63, 6.808, 22.062], [5.162, 10.305, 23.447], [1.379, 10.307, 22.06], [3.905, 10.303, 21.865], [7.115, 0.934, 16.361], [9.155, 6.808, 21.862], [1.666, 2.038, 15.21], [2.498, 8.558, 22.348], [2.492, 1.557, 22.349], [2.913, 1.493, 20.248], [2.586, 5.188, 20.22], [1.382, 6.808, 22.054], [7.925, 5.729, 14.889], [10.406, 3.305, 23.449], [1.015, 8.848, 16.496], [7.747, 8.557, 22.35], [1.062, 8.555, 23.871], [5.233, 8.524, 19.986], [0.254, 7.089, 18.12], [5.663, 10.251, 18.253], [10.357, 5.114, 19.87], [0.74, 0.934, 14.131], [1.352, 7.181, 14.825], [9.239, 3.25, 15.262], [4.182, 2.822, 14.183], [4.392, 1.47, 16.1], [0.575, 5.205, 16.47], [6.498, 8.743, 16.304], [0.353, 3.211, 16.251], [2.849, 6.553, 17.965], [6.122, 2.994, 15.082], [2.627, 3.69, 18.068], [5.398, 6.893, 18.062], [5.686, 4.369, 13.043], [4.676, 10.064, 16.443], [0.069, 7.089, 16.166], [7.435, 9.537, 13.993], [5.281, 6.658, 15.037], [3.411, 4.349, 15.264], [7.636, 3.917, 14.213], [7.02, 7.424, 14.71], [4.12, 5.754, 16.358]]}, "structure_after_r2SCAN": {"cell_angstrom": [10.5, 10.5, 29.0], "elements": "Si O Si O O O O O O Si O O Si O O O Si O O O Si O O O Si O O O O O Si O Si Si Si Si Si Si O O O O O Si Si O O O Si O O Si O Si Si O O Si O Si O O O O Si O O O O O Si O O Hf O O O O O O O O Hf Hf O Hf O O Hf O O O O O O O O O Hf Hf Hf Hf Hf Hf Hf O Hf O O O O O Hf Hf Hf Hf O O O Hf O O O Hf O O O Hf O O O O O Hf Hf O O O O Hf O Hf O O O O O Ti O O Zr O O O Zr O O O O O Zr Ti O O O Zr Zr Zr", "tags": "001010011000010001111111000001010000111000110110110101100110010001101110211221221112112121212112221212111221111211212211222211222212122112121221111111111111111111111111", "positions_angstrom": [[4.132, 8.754, 5.826], [2.688, 8.373, 5.124], [1.725, 9.041, 14.815], [7.721, 10.191, 6.187], [8.368, 8.873, 11.59], [3.812, 10.216, 6.434], [1.936, 1.716, 5.944], [4.162, 3.056, 10.06], [1.903, 7.125, 11.986], [5.612, 3.394, 6.538], [0.353, 2.418, 8.034], [10.269, 0.332, 6.54], [8.254, 7.881, 8.362], [9.273, 2.805, 10.217], [8.756, 3.938, 7.796], [3.432, 5.638, 8.244], [9.342, 2.672, 8.628], [1.742, 2.423, 10.337], [0.948, 4.633, 11.706], [6.705, 2.532, 10.458], [3.36, 7.671, 11.523], [5.925, 5.024, 10.321], [8.188, 0.94, 11.89], [1.257, 6.252, 9.67], [0.407, 1.832, 6.496], [3.043, 1.366, 8.214], [9.001, 9.326, 8.344], [4.945, 4.82, 6.115], [0.233, 7.231, 5.446], [9.794, 6.64, 11.532], [9.237, 6.753, 5.884], [3.36, 7.817, 9.892], [8.638, 3.799, 6.17], [2.546, 6.866, 8.869], [3.883, 5.871, 6.689], [1.753, 7.31, 5.972], [0.831, 6.156, 11.231], [7.406, 10.058, 12.145], [3.629, 0.642, 10.789], [9.83, 2.774, 5.669], [2.514, 5.866, 5.794], [5.71, 3.415, 8.142], [8.179, 3.507, 12.484], [1.501, 3.111, 11.791], [7.04, 8.724, 5.968], [5.933, 10.148, 11.494], [9.37, 0.736, 14.598], [8.46, 1.379, 8.15], [5.654, 3.522, 9.736], [0.371, 2.23, 12.538], [4.424, 7.41, 6.714], [8.347, 7.296, 11.28], [5.634, 8.903, 5.164], [5.762, 5.623, 11.818], [8.099, 2.452, 11.296], [9.16, 6.843, 7.507], [8.917, 5.226, 5.456], [3.144, 1.829, 9.793], [7.918, 7.172, 9.744], [3.354, 1.25, 6.645], [6.888, 8.104, 7.49], [4.714, 5.725, 19.681], [7.098, 3.296, 5.873], [4.581, 2.198, 6.134], [8.854, 0.055, 7.3], [4.492, 0.8, 13.468], [3.703, 9.038, 12.284], [1.863, 7.658, 7.591], [7.091, 6.637, 12.17], [4.497, 6.603, 11.924], [4.42, 10.479, 12.047], [8.114, 7.74, 5.221], [8.665, 2.234, 23.428], [5.741, 2.658, 17.009], [7.452, 5.715, 19.866], [5.856, 2.232, 23.478], [8.666, 5.737, 23.426], [7.474, 9.227, 19.807], [0.926, 3.983, 21.667], [3.421, 9.233, 23.429], [1.426, 10.14, 13.682], [10.037, 9.235, 19.648], [1.006, 9.664, 18.151], [9.96, 10.981, 23.055], [4.776, 2.514, 18.886], [3.419, 3.989, 19.247], [3.416, 2.239, 23.424], [2.778, 10.625, 17.602], [7.293, 2.234, 21.955], [-0.01, 0.836, 18.288], [3.457, 7.482, 21.469], [8.692, 8.366, 15.478], [8.672, 9.235, 23.429], [3.275, 9.042, 15.267], [2.226, 9.136, 19.748], [3.413, 5.737, 23.43], [5.855, 5.732, 23.48], [3.451, 3.99, 21.469], [6.242, 9.123, 18.087], [4.71, 7.483, 23.055], [6.163, 5.794, 18.314], [2.045, 5.734, 21.953], [8.638, 4.043, 19.326], [8.9, 7.582, 19.383], [3.594, 7.538, 19.358], [6.176, 3.984, 21.666], [9.963, 7.483, 23.051], [7.192, 4.04, 17.857], [7.489, 7.375, 17.902], [7.953, 2.189, 19.76], [7.976, 10.335, 17.58], [8.702, 3.982, 21.472], [0.868, 5.794, 18.279], [7.912, 10.403, 15.553], [7.293, 5.734, 21.955], [3.799, 11.191, 19.203], [8.705, 10.982, 21.471], [0.606, 5.734, 23.476], [10.176, 3.813, 18.136], [8.869, 10.892, 19.324], [0.606, 2.232, 23.482], [5.862, 9.235, 23.481], [6.179, 10.982, 21.663], [4.705, 3.984, 23.053], [4.67, 4.67, 17.345], [2.867, 3.073, 12.657], [6.181, 7.485, 21.668], [4.713, 10.982, 23.053], [0.929, 10.984, 21.667], [3.456, 10.98, 21.472], [6.538, 1.294, 15.626], [8.706, 7.485, 21.469], [1.358, 2.076, 15.288], [2.048, 9.235, 21.955], [2.042, 2.234, 21.956], [2.454, 2.242, 19.819], [2.188, 5.771, 19.84], [0.932, 7.485, 21.661], [8.067, 6.014, 14.669], [9.956, 3.982, 23.055], [0.736, 9.301, 16.129], [7.298, 9.234, 21.956], [0.613, 9.232, 23.478], [4.764, 9.283, 19.488], [-0.127, 7.65, 17.792], [5.316, 10.996, 17.658], [9.89, 5.829, 19.621], [0.48, 1.181, 14.003], [1.1, 7.557, 14.549], [9.266, 3.427, 15.419], [4.212, 3.337, 14.089], [4.105, 2.152, 15.832], [0.281, 5.674, 16.213], [6.121, 9.159, 15.947], [0.523, 3.572, 16.298], [2.459, 7.087, 17.632], [6.056, 3.756, 15.286], [2.143, 4.292, 17.627], [4.964, 7.424, 17.757], [5.626, 4.472, 12.924], [4.478, 10.652, 15.677], [-0.23, 7.472, 15.853], [7.161, 9.582, 13.691], [5.275, 6.684, 15.14], [3.128, 4.763, 14.898], [7.774, 4.095, 14.334], [6.906, 7.591, 14.586], [3.697, 6.106, 16.221]]}, "run_times": ["melt and quench of 2 cells with the learned potential PET-MAD, 64 runs (168 atoms): 2,771 to 4,837 s each on 4 vCPUs (AMD EPYC, Intel Xeon).", "r²SCAN relaxation, 128 runs (168 atoms): 106 to 725 s each on 16 vCPUs (AMD EPYC, Intel Xeon).", "HSE06 single point, 4 runs (168 atoms): 511 to 561 s each on 16 vCPUs (AMD EPYC)."]}